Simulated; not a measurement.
{"formula": "NiTiO3", "space_group": "R-3", "property": "a U for most anions' p and metals' d shells, and the gap", "method": {"name": "ACBN0, starting from the crystal as relaxed in r²SCAN+U (U = 2.4 eV on Ni and 1.4 eV on Ti)", "program": "Octopus 16.4; Quantum ESPRESSO 7.5", "run_in": "PBEsol+U by ACBN0", "as_run": ["Octopus calculated a U, less its J, for each shell below, from its own orbitals and occupations by ACBN0, self-consistently in PBEsol, starting from the ground state's magnetic order, without spin–orbit coupling and with no atom moved."], "by_quantity": ["band gap: PBEsol with ACBN0's U's"], "in_general": "ACBN0 gives most anions' p shells and most metals' filled or filling d shells a U, from their Hartree–Fock energy, self-consistently in PBEsol without spin–orbit coupling. Its orbitals aren't orthogonalised, which can change gaps by 1 eV. A magnet starts from its ground state's order, and its orbitals' states aren't searched. On 67 crystals, four magnetic, our tests missed measured gaps by 0.5 eV on average, and by up to 2.4. Octopus calculates the U's and the bands, and Quantum ESPRESSO checks the gap with the same U's. Our own scripts read the gaps from them."}, "notes": ["Octopus calculated a U, less its J, for each shell below, from its own orbitals and occupations by ACBN0, self-consistently in PBEsol, starting from the ground state's magnetic order, without spin–orbit coupling and with no atom moved.", "Hubbard U: Ni 3d 3.36, Ti 3d 0.29 and O 2p 5.87 eV. No other shell gets one. A state counts towards a U by its share on that shell, so the U is smaller, often by half, where the shell's band mixes with another.", "The band edges were sought on the k-mesh, and at the ground state's own edges and nearest valleys."], "structure": {"cell": {"a": 5.042, "c": 13.797}, "sites": [["Ni", "6c", 0, 0, 0.1496], ["Ti", "6c", 0, 0, 0.356], ["O", "18f", 0.0157, 0.7015, 0.2533]], "relaxed_in": "r²SCAN+U (U = 2.4 eV on Ni and 1.4 eV on Ti)", "starting_structure": "a measured one from the Crystallography Open Database"}, "values": {"band_gap_by_ACBN0_in_eV": 2.9, "mean_U_of_the_most_electronegative_anion's_p_shell_by_ACBN0_in_eV": 5.9}, "notes_on_the_results": {"notes": ["Band gap: those U's give 2.90 eV (Quantum ESPRESSO, which checks it, gives 2.88 eV). In plain PBEsol, on the same structure, the gap is 0.97 eV.", "Moments in those shells, with the ground state's in atomic spheres after them: Ni 3d 1.59 (1.69) μB."]}, "run_times": {"this_calculation": ["Octopus, PBEsol ACBN0 self-consistent DFT+U ground state with a second run without U (20 atoms, 32 k-points, 30×58×30 real-space grid, spin-polarised): 84 min on 32 vCPUs (Intel Xeon)."]}}